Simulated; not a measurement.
{"formula": "Sr2Ir3Sn", "space_group": "R-3m", "property": "Mössbauer parameters", "of": {"nucleus": "119Sn"}, "method": {"name": "r²SCAN", "program": "dft", "known_error": "In our tests its isomer shifts missed 27 measured ones by 0.12 mm/s on average, and its splittings were typically a quarter off, and too large for tin(II)."}, "notes": ["The parameters are for atoms at rest. Velocities are for the γ ray of 23.87 keV. The splitting has the sign of eQVzz, for the excited level's tabulated quadrupole moment Q of −132 mb (Stone, IAEA, INDC(NDS)-0833, 2021).", "The isomer shift is against CaSnO₃ or SnO₂, from the density at the nucleus by a straight line that is fitted to the measured shifts of 27 sites. How well it ranks similar crystals hasn't been tested.", "Spin–orbit coupling is left out, which can move the gradients at and beside Ir and Sn. In our tests it moved some heavy elements' by next to nothing, and Bi's in Bi₂Se₃ by over half."], "caution": "The crystal's structure or ground state is in some doubt; see the notes after the results.", "values": {"sites": {"Sn": {"isomer_shift_mm_per_s": 1.51, "quadrupole_splitting_mm_per_s": 0.61, "Vzz_1e21_V_per_m2": -7.39, "asymmetry": 0, "Vzz_axis": "along c"}}}, "structure": {"cell": {"a": 5.708, "c": 13.059}, "sites": [["Sr", "6c", 0, 0, 0.3769], ["Ir", "9d", 0.5, 0, 0.5], ["Sn", "3a", 0, 0, 0]], "relaxed_in": "r²SCAN", "starting_structure": "a calculated one from the Alexandria database"}, "ground_state": {"method": "r²SCAN", "program": "dft", "energy_above_hull_meV_per_atom": 110, "magnetic_order": "none"}, "notes_on_the_results": {"notes": ["By Löwdin's projections, Sn's valence shell holds 1.22 s and 2.79 p electrons, of which the p orbital along the axis of Vzz holds 0.97 electrons, and the two across it 0.91 each on average. These counts move charge from anions to cations, so they compare only between sites with like neighbours, and to about 0.03 electron. In our tests an imbalance of under 0.2 electron followed the gradient poorly. In a few test crystals an s electron was worth about +3.6 mm/s of shift, and a p electron −0.4.", "The remaining notes are on the crystal's structure and ground state.", "Spin–orbit coupling takes the ground state's density of states at the Fermi level from 0.61 to 0.92 per eV per atom. So large a change may come from a sharp peak, and is then unreliable."]}, "run_times": {"this_property": ["r²SCAN single point with electric field gradients (6 atoms, 15×15×15 k-mesh): 9 s on 16 vCPUs (AMD EPYC).", "r²SCAN single point with electric field gradients (6 atoms, 12×12×12 k-mesh): 19 s on 4 vCPUs (AMD EPYC).", "r²SCAN single point (6 atoms, 9×9×9 k-mesh): 16 s on 4 vCPUs (AMD EPYC).", "Together these used 4.7 vCPU-minutes."]}}